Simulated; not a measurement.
{"formula": "CsNaTl2I4", "space_group": "P2/m", "property": "orbital make-up of the electronic states", "method": {"name": "r²SCAN+rVV10, with Löwdin's projections of the states", "program": "our DFT code", "known_error": "In our tests on 61 crystals, our DFT code and VASP agreed within 0.05 eV on a centre and 1 point on a share nine times in ten, but another choice of orbitals often changes a share by 10 to 60% of itself, and typically moves a centre by 0.1 eV, or by 0.3 for an early metal's d and 0.7 for a metal's p."}, "notes": ["Our DFT code projects the states on free atoms' orbitals, made orthogonal by Löwdin's method, and our own script averages over energy, so counts and shares are approximate.", "A shell's centre is the mean energy of the middle 80% of its filled states, over all its element's atoms, and its marks are the means around their 10% and 90% points. Its count includes its share of the bonds, so a formally empty shell has one too.", "Energies are from the valence-band top, and states are counted down to −17 eV. A shell may have gaps between its marks, so its centre is a mean and needn't be a level. Weight in a distant band can pull a mark far out, and the centre too.", "The shares of the highest filled and the lowest empty state are means over any states that are degenerate with them. Those within 0.3 eV can differ, since a flatter band nearby can outweigh that state.", "The rest of the states lies in shells that aren't named, such as most elements' outer s, or in no orbital, as between the atoms. Most metals' empty p shells aren't projected on, so their neighbours' counts and shares take in part of that weight.", "The empty d shell of Cs isn't projected on, so the other atoms' shares take in part of that weight.", "These states are calculated without spin–orbit coupling, which would split Cs 5p, I 5p and Tl 6p.", "The remaining notes are on the crystal's structure and ground state.", "Without spin–orbit coupling, the gap in r²SCAN+rVV10 of a halide of Tl or Pb is typically about 10% too narrow.", "With spin–orbit coupling a gap in r²SCAN+rVV10 is usually too narrow, so it needn't be nearer the real one than the gap without."], "structure": {"cell": {"a": 8.605, "b": 4.941, "c": 8.717, "beta": 108.93}, "sites": [["Cs", "1a", 0, 0, 0], ["Na", "1f", 0, 0.5, 0.5], ["Tl", "1e", 0.5, 0.5, 0], ["Tl", "1g", 0.5, 0, 0.5], ["I", "2m", 0.2435, 0, 0.7274], ["I", "2n", 0.2564, 0.5, 0.2774]], "relaxed_in": "r²SCAN+rVV10", "starting_structure": "a calculated one from the Alexandria database"}, "values": {"filled_shells": {"Cs 5p": {"electrons_per_atom": 6.0, "centre_eV": -7.52, "lower_mark_eV": -7.6, "upper_mark_eV": -7.3}, "Tl 6s": {"electrons_per_atom": 2.0, "centre_eV": -4.09, "lower_mark_eV": -4.9, "upper_mark_eV": -0.4}, "Tl 6p": {"electrons_per_atom": 0.9, "centre_eV": null, "lower_mark_eV": null, "upper_mark_eV": -1.3}, "I 5p": {"electrons_per_atom": 5.5, "centre_eV": -1.41, "lower_mark_eV": -2.5, "upper_mark_eV": -0.7}}, "shares_within_0.3_eV_of_the_valence_band_top_percent": {"I 5p": 70, "Tl 6s": 26, "the rest": 3}, "shares_within_0.3_eV_of_the_conduction_band_bottom_percent": {"Tl 6p": 70, "I 5p": 6, "the rest": 24}, "shares_of_the_highest_filled_state_percent": {"I 5p": 72, "Tl 6s": 26, "the rest": 3}, "shares_of_the_lowest_empty_state_percent": {"Tl 6p": 65, "I 5p": 1, "the rest": 34}}, "ground_state": {"method": "r²SCAN+rVV10", "program": "our DFT code", "energy_above_hull_meV_per_atom": 69, "magnetic_order": "none"}, "notes_on_the_results": {"notes": ["Part of Tl 6p lies far down, among the s bands, which pull its lower mark down to −11.7 eV, and can pull its centre too, which comes out at −3.17 eV, so neither is given as a value.", "The highest energy at which Cs 5p holds most of the states is −7.39 eV, and the next band begins 2.45 eV above that."]}, "run_times": {"this_property": ["Our DFT code, r²SCAN+rVV10 single point with density of states (8 atoms, 45 k-points, 539-point k-mesh for the density of states): 24 s on 16 vCPUs (Intel Xeon)."]}}